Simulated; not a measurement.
{"formula": "Cs2PdBi2", "space_group": "Cmcm", "property": "surface energy and band edges", "of": {"face": "(1 1 0)", "termination": "Cs, with Bi at 0.65 Å and Cs at 1.35 Å beneath it as cut"}, "method": {"name": "r²SCAN+rVV10 on a slab, with HSE06 for the band edges that are marked so", "program": "dft", "known_error": "In our tests on ten faces, ionisation energies were on average 0.4 eV off in HSE06 and 0.8 in r²SCAN, and up to 1.1 and 1.7 too low (MgO), and seven faces' affinities 0.3 and 0.4 eV off on average, and up to 0.9 and 1.2; the surface energy is untested."}, "notes": ["The cut breaks 13.6 Cs–Bi (3.88 to 4.17 Å) bonds per nm², besides 6.8 Cs–Cs (4.01 to 4.77 Å) contacts, for the two new faces together.", "The slab is bare and stoichiometric. A learned potential (PET-OMat) chose its cut and starting positions, from which r²SCAN+rVV10 relaxed it, with its middle held. A reconstruction may have been missed."], "caution": "The crystal's structure or ground state is in some doubt; see the notes after the results.", "structure": {"cell": {"a": 7.584, "b": 15.172, "c": 6.929}, "sites": [["Cs", "4c", 0, 0.1933, 0.25], ["Cs", "4c", 0, 0.6081, 0.25], ["Pd", "4a", 0, 0, 0], ["Bi", "8g", 0.195, 0.8986, 0.25]], "relaxed_in": "r²SCAN+rVV10", "starting_structure": "a calculated one from the Materials Project", "slab": {"atoms": 30, "thickness_A": 20.4, "surface_cell": {"a": 6.93, "b": 8.48, "gamma": 90.0}}}, "values": {"surface_energy_J_per_m2": 0.25, "ionisation_energy_eV": 2.6, "electron_affinity_eV": 1.8, "ionisation_energy_hse06_eV": 2.72, "electron_affinity_hse06_eV": 1.7, "gap_at_face_eV": 0.8, "tensile_surface_stress_averaged_over_directions_N_per_m": 0.3, "outer_atoms_move_out_from_slab_middle_A": {"Cs": -0.33}}, "ground_state": {"method": "r²SCAN+rVV10", "program": "dft", "energy_above_hull_meV_per_atom": 0, "magnetic_order": "none"}, "notes_on_the_results": {"notes": ["The values leave out spin–orbit coupling, which takes the crystal's gap from 0.80 to 0.71 eV, and can move both band edges.", "The remaining notes are on the crystal's structure and ground state.", "Spin–orbit coupling narrows the gap in r²SCAN+rVV10 little, if at all. In our tests on such compounds of Pb, Bi or Po, that gap was typically 20 to 30% narrower than HSE06's, which may itself be too wide."]}, "run_times": {"this_property": ["The learned potential PET-OMat, first guess at the structure, which DFT may not use (10 atoms): 12 s on 4 vCPUs (AMD EPYC).", "The learned potential PET-OMat, screening and relaxations of candidate slabs, 3 runs (at most 128 atoms): from 48 s (1 face) to 6.7 min (13 faces) on 16 vCPUs, summing to 8.4 min.", "r²SCAN+rVV10 relaxation in a fixed cell, 2 runs (20 atoms, 12 k-points, cell with vacuum): 39 s (4 steps) and 92 s (5 steps) on 4 vCPUs.", "r²SCAN+rVV10 relaxation in a fixed cell, 4 runs (cell with vacuum): from 27 s (30 atoms, 12 k-points, 5 steps) to 1.8 min (50 atoms, 8 k-points, 5 steps) on 16 vCPUs, summing to 4.0 min.", "r²SCAN+rVV10 single point, 8 runs: from 14 s (10 atoms, 100 k-points) to 56 s (20 atoms, 20 k-points, cell with vacuum) on 4 vCPUs, summing to 4.5 min.", "r²SCAN+rVV10 single point, 4 runs (cell with vacuum): from 18 s (30 atoms, 20 k-points) to 53 s (50 atoms, 15 k-points) on 16 vCPUs (AMD EPYC), summing to 2.0 min.", "r²SCAN+rVV10 single point with band energies, 3 runs (cell with vacuum): from 36 s (30 atoms, 20 k-points, bands at 16 k-points) to 66 s (50 atoms, 15 k-points, bands at 14 k-points) on 16 vCPUs (AMD EPYC), summing to 2.7 min.", "r²SCAN+rVV10 single point with band energies (10 atoms, 48 k-points, bands at 1 k-point): 41 s on 4 vCPUs (AMD EPYC 7571).", "HSE06 single point with band energies (10 atoms, 48 k-points, bands at 5 k-points): 31 s on 32 vCPUs (AMD EPYC).", "HSE06 single point, 3 runs (cell with vacuum): from 32 s (20 atoms, 9 k-points) to 2.4 min (30 atoms, 6 k-points) on 16 vCPUs (AMD EPYC), summing to 4.1 min.", "Together these used 6.4 vCPU-hours.", "These runs were for 3 cuts of its faces together."]}}